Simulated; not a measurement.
{"formula": "Fe6GeSi", "space_group": "P4/mmm", "property": "surface energy and work function", "of": {"face": "(1 0 1)", "terminations": ["half a plane of Fe, with GeSi at 0.80 Å, 2 Fe at 1.62 Å and 2 Fe at 2.44 Å beneath it as cut", "half a plane of Fe, with 2 Fe at 0.80 Å, 2 Fe at 1.62 Å and GeSi at 2.44 Å beneath it as cut"]}, "method": {"name": "r²SCAN on a slab", "program": "dft", "known_error": "In our r²SCAN tests on four faces of Fe and Ni, work functions were 0.25 to 1.0 eV too low, and Fe's mean surface energy matched measurement; other magnets' are untested."}, "notes": ["The slab was started in the crystal's magnetic order, and no other was tried at the face.", "The surface stress is rough: in our test on one face of a metal, it went from 0.8 to 1.9 N/m with the mesh and the thickness.", "The moments are sizes, for each element's outermost atoms, however deep those lie. Each is within a sphere whose radius is about 0.4 of its atom's shortest bond, so a change in that bond at the face changes the value by that alone.", "The cut leaves half of one plane on each side, and a face that ends in a whole plane can have very different values.", "The slab's two sides differ, so its energy and stress are their means, and any pair of numbers is in the order of the terminations.", "The slab is bare and stoichiometric. A learned potential (PET-OMat) chose its cut and starting positions, from which r²SCAN relaxed it, with its middle held. A reconstruction may have been missed, and no other thickness was tried.", "The remaining notes are on the crystal's structure and ground state.", "r²SCAN puts the magnetic metals Cr, Fe and Co too low in energy beside many of their compounds, so one that has been made can seem unstable, most of all where that element is among its competing phases.", "r²SCAN can give a metal moments that are too large, or that the real one lacks, and can choose the wrong order."], "caution": "The crystal's structure or ground state is in some doubt; see the notes after the results.", "values": {"mean_surface_energy_J_per_m2": 2.12, "work_function_eV": [4.21, 4.09], "mean_tensile_surface_stress_averaged_over_directions_N_per_m": 2.0, "outer_atoms_move_out_from_slab_middle_A": [{"Fe": -0.17}, {"Fe": -0.14}], "moment_within_spheres_of_topmost_atoms_μB": [{"Fe": 2.83}, {"Fe": 3.1}], "their_moment_within_spheres_in_the_crystal_μB": [{"Fe": 2.38}, {"Fe": 2.38}]}, "structure": {"cell": {"a": 4.167, "c": 5.363}, "sites": [["Fe", "1a", 0, 0, 0], ["Fe", "1d", 0.5, 0.5, 0.5], ["Fe", "4i", 0, 0.5, 0.2419], ["Ge", "1b", 0, 0, 0.5], ["Si", "1c", 0.5, 0.5, 0]], "relaxed_in": "r²SCAN", "starting_structure": "a calculated one from the Open Quantum Materials Database", "slab": {"atoms": 32, "thickness_A": 13.2, "surface_cell": {"a": 4.17, "b": 6.79, "gamma": 90.0}}}, "ground_state": {"method": "r²SCAN", "program": "dft", "energy_above_hull_meV_per_atom": 40, "magnetic_order": "ferromagnetic"}, "notes_on_the_results": {"notes": ["The cut breaks 28.3 Fe–Fe (2.45 to 2.77 Å), 24.7 Fe–Ge (2.50 to 2.95 Å) and 10.6 Fe–Si (2.45 to 2.68 Å) bonds per nm², for the two new faces together.", "Another cut of this face gives 2.21 J/m², as the mean of its two sides.", "Another cut of this face gives 2.23 J/m².", "The remaining notes are on the crystal's structure and ground state.", "Another structure of this formula, one built by analogy with a form of Ni₆GeSi, in space group P4/mmm too but with its atoms arranged differently, lies 32 meV per atom below the crystal."]}, "run_times": {"this_property": ["The learned potential PET-OMat, first guess at the structure, which DFT may not use (8 atoms): 8 s on 4 vCPUs (Intel Xeon).", "The learned potential PET-OMat, screening and relaxations of candidate slabs, 4 runs (at most 96 atoms): from 20 s (1 face) to 1.7 min (13 faces) on 16 vCPUs (Intel Xeon), summing to 3.2 min.", "r²SCAN relaxation in a fixed cell, 6 runs (spin-polarised, cell with vacuum): from 21 s (16 atoms, 81 k-points, 4 steps) to 6.6 min (64 atoms, 30 k-points, 8 steps) on 16 vCPUs, summing to 15 min.", "r²SCAN single point, 11 runs (spin-polarised): from 14 s (8 atoms, 13×13×13 k-mesh) to 3.6 min (64 atoms, 56 k-points, cell with vacuum) on 16 vCPUs, summing to 16 min.", "Together these used 9.1 vCPU-hours.", "These runs were for 6 cuts of its faces together."]}}